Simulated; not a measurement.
{"property": "adsorption energy beyond DFT", "adsorbate": "N", "adsorbate_name": "nitrogen atom", "adsorbate_formula": "N", "surface": "TiN(111), with a full layer of O in the places of the next N", "series": ["Adsorption of single atoms on TiN(111), with a full layer of O in the places of the next N, changing the element", "Adsorption of NHx on TiN(111), with a full layer of O in the places of the next N, changing the number of H", "Adsorption of N on TiN(111), changing how the surface is ended"], "definition": "The energy of the slab with one adsorbate, less those of the relaxed clean slab and the free adsorbate, so that a negative one means binding. It has no zero-point, thermal or spin–orbit term.", "slab": "The slab was cut from the bulk crystal, with 7 atomic layers, of which 4 are Ti. The lowest 3 are held at the bulk's places. A held layer of O covers its back. Its cell has 48 Ti, 36 N and 24 O, and one adsorbate on one side, which is 1.08 per nm².", "structures": "A value beyond DFT is from single points on r²SCAN+rVV10's lattice and structures, and not at its own minimum. The structure with the adsorbate is the lowest found in which it stays whole, from poses that learned potentials proposed. It is bonded to 1 N and 3 Ti of the surface. Within the slab 6 Ti–N and 1 Ti–O bonds opened.", "methods": {"RPA": "Exact exchange and the RPA's correlation on PBEsol's orbitals, with PAW, cutoffs of 570 eV for the orbitals and 200 eV for the response, and the DFT code's own corrections for that cutoff and for the mesh. It takes the whole slab, without spin, in a cell 24 Å high, with a shifted 2×2 mesh, and the free adsorbate in a box, spin-polarised, with 3 unpaired electrons. The slab has Fermi–Dirac smearing of 0.1 eV.", "the functionals": "Plane-wave PAW DFT, with a dipole correction and Gaussian smearing of 0.2 eV, extrapolated to none. r²SCAN+rVV10 relaxed the slabs at a cutoff of 570 eV with a shifted 2×2 mesh, and their energies are single points with a shifted 3×3 mesh. rev-vdW-DF2, vdW-DF2 and RPBE each relaxed the lowest structure and its references again, with no search of its own (so a looser form may be lower in it) and with the slab scaled to its own lattice, at 510 eV (570 for vdW-DF2). The free adsorbate is in a box, at Γ with 0.01 eV of smearing. The DFT code's cutoffs are the middle of a smooth edge, and its single points have its search for lower electronic states. The slab's runs have no spin, and that with the adsorbate was tested for a magnetic state."}, "known_errors": {"beyond DFT": "This sort of face and adsorbate is unchecked against measurements. In tests of convergence alone, a finer mesh or a higher response cutoff moved the RPA by 0.01 eV (1%) on average.", "the functionals": "This sort of face wasn't checked against measurements. On others r²SCAN+rVV10 mostly bound small adsorbates too strongly, with mean errors of 23% for atoms, radicals and CO on bare metals, 31% for other molecules there and 41% on bare conducting compounds. Against the RPA on its own structures, on Cu, Ru, Mo and TiN, r²SCAN+rVV10 bound molecules more strongly by 0.42 eV on average (44%, in 38 cases), and atoms and radicals by 0.45 eV (12%, in 17). rev-vdW-DF2 did so by 21% and 13%. In 70 random cases, two searches that were at least as thorough as this one differed by over 0.05 eV in five (by up to 1.2 eV, or about 50%), and in a sixth only one of them found a minimum with the molecule whole. So a lower structure is missed in a few per cent or more. In 25 cases, 1.3 to 2 times the area moved the energy by 0.02 eV on average (1%), and 0.19 at most. On ten metallic faces two more held layers moved CO's and O's energies by 0.06 eV on average (2%), and by 0.13 at most."}, "notes": ["The full, ordered layer is an idealised ending."], "adsorption_energy_eV": {"RPA": -1.41, "r²SCAN+rVV10": -1.86, "rev-vdW-DF2": -2.35, "vdW-DF2": -2.99, "RPBE": -2.4}, "agreement": "All the methods agree on the sign.", "structure": {"about": "In Å, from the slab's nearest atom, with z along the outward normal.", "cell_ang": [[10.347, 0.0, 0.0], [-5.174, 8.961, 0.0], [0.0, 0.0, 26.0]], "adsorbate": ["N 0.27 0.47 1.26"], "nearest_atoms_of_the_slab": ["N 0.00 0.00 0.00", "Ti -0.89 1.30 2.62", "Ti 1.57 -0.12 2.62", "Ti -0.85 -1.47 1.31", "O 0.58 1.01 3.68", "O -1.96 -0.15 2.52", "O 0.85 -1.77 2.52", "Ti 0.88 1.53 -1.21", "N 0.03 3.02 -0.01", "N 2.60 1.54 -0.01", "Ti 1.77 3.06 1.06", "Ti -1.78 0.03 -1.15", "Ti 0.92 -1.53 -1.15", "N -2.64 1.46 0.05", "N 2.58 -1.55 0.05", "O -1.71 2.95 2.35", "O 3.41 0.00 2.35", "N -2.59 -1.50 0.09", "N 0.00 -3.00 0.09", "Ti -3.52 0.01 1.27", "Ti 1.77 -3.05 1.27"]}, "run_times": ["the RPA on PBEsol's orbitals, in the DFT code, 2 runs (108 to 109 atoms): 159 s each on one H200.", "the RPA on PBEsol's orbitals, for the free adsorbate, in the DFT code (1 atoms): 12 s on one H200."]}